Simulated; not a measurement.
{"formula": "ZrTiNb3", "space_group": "Cmcm", "property": "orbital make-up of the electronic states", "method": {"name": "r²SCAN, with Löwdin's projections of the states", "program": "our DFT code", "known_error": "In our tests on 61 crystals, our DFT code and VASP agreed within 0.05 eV on a centre and 1 point on a share nine times in ten, but another choice of orbitals often changes a share by 10 to 60% of itself, and typically moves a centre by 0.1 eV, or by 0.3 for an early metal's d and 0.7 for a metal's p."}, "notes": ["Our DFT code projects the states on free atoms' orbitals, made orthogonal by Löwdin's method, and our own script averages over energy, so counts and shares are approximate.", "A shell's centre is the mean energy of the middle 80% of its filled states, over all its element's atoms, and its marks are the means around their 10% and 90% points. Its count includes its share of the bonds, so a formally empty shell has one too.", "Energies are from the Fermi level, and states are counted down to −17 eV. A shell may have gaps between its marks, so its centre is a mean and needn't be a level. Weight in a distant band can pull a mark far out, and the centre too.", "Densities of states are of both spins, and are converged to about 5%, except beside narrow peaks and in dips. Those at the Fermi level are averaged over about 0.1 eV, so beside a steep edge they take in its tail.", "The rest of the states lies in shells that aren't named, such as most elements' outer s, or in no orbital, as between the atoms. Most metals' empty p shells aren't projected on, so their neighbours' counts and shares take in part of that weight."], "caution": "The crystal's structure or ground state is in some doubt; see the notes after the results.", "structure": {"cell": {"a": 4.738, "b": 16.482, "c": 4.788}, "sites": [["Zr", "4c", 0, 0.0538, 0.25], ["Ti", "4c", 0, 0.2505, 0.25], ["Nb", "4c", 0, 0.4438, 0.25], ["Nb", "4c", 0, 0.6536, 0.25], ["Nb", "4c", 0, 0.8455, 0.25]], "relaxed_in": "r²SCAN", "starting_structure": "a calculated one from the Alexandria database"}, "values": {"filled_shells": {"Zr 4d": {"electrons_per_atom": 3.1, "centre_eV": -1.57, "lower_mark_eV": -3.1, "upper_mark_eV": -0.2}, "Ti 3d": {"electrons_per_atom": 2.8, "centre_eV": -1.23, "lower_mark_eV": -2.8, "upper_mark_eV": -0.2}, "Nb 4d": {"electrons_per_atom": 4.3, "centre_eV": -1.55, "lower_mark_eV": -3.0, "upper_mark_eV": -0.3}}, "states_at_the_fermi_level_per_eV_per_atom": 1.61, "mean_states_per_eV_per_atom_in_ranges_from_the_fermi_level": {"−1.5 to 0 eV": 1.5, "−0.3 to 0 eV": 1.54, "0 to 0.3 eV": 1.59, "0 to 1.5 eV": 0.87}, "shares_at_the_fermi_level_percent": {"Nb 4d": 50, "Ti 3d": 18, "Zr 4d": 17, "the rest": 15}, "states_at_the_fermi_level_per_eV_per_atom_of_its_element": {"Zr 4d": 1.39, "Ti 3d": 1.44, "Nb 4d": 1.36}}, "ground_state": {"method": "r²SCAN", "program": "our DFT code", "energy_above_hull_meV_per_atom": 109, "magnetic_order": "antiferromagnetic"}, "notes_on_the_results": {"notes": ["Within 1.5 eV of the Fermi level the density of states, per eV and atom and averaged over about 0.1 eV, is highest (1.80) at −1.20 eV. It stays above half of that from −1.58 to +0.58 eV, which reaches beyond those 1.5 eV. Within 1.5 eV of the Fermi level it is lowest (0.32) at +1.35 eV.", "The remaining notes are on the crystal's structure and ground state.", "DFT often gives a metal weak moments that the real one lacks, so this one's may not be real."]}, "run_times": {"this_property": ["Our DFT code, r²SCAN single point with density of states (10 atoms, 8×8×8 k-mesh, 3,150-point k-mesh for the density of states, spin-polarised): 5.7 min on 16 vCPUs (Intel Xeon)."]}}